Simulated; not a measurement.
{"formula": "As2S3", "space_group": "P2_1/c", "property": "electronic permittivity and Born charges", "method": {"name": "HSE06 perturbation theory, with the ions held, on the structure from r²SCAN+rVV10", "program": "dft", "known_error": "In our tests of HSE06 on 19 crystals without moments, the electronic permittivity was typically 2% from the measured one, and at worst 35% too low."}, "notes": ["The structure's stability wasn't tested in HSE06.", "The remaining notes are on the crystal's structure and ground state.", "The gap in r²SCAN+rVV10 is typically 20 to 30% too narrow, by our tests."], "caution": "Some of these results are doubtful; see the notes after them.", "structure": {"cell": {"a": 4.28, "b": 9.634, "c": 12.196, "beta": 110.06}, "sites": [["As", "4e", 0.0988, 0.3074, 0.2342], ["As", "4e", 0.3759, 0.179, 0.0129], ["S", "4e", 0.0572, 0.706, 0.1224], ["S", "4e", 0.1669, 0.1027, 0.1516], ["S", "4e", 0.3868, 0.6222, 0.9006]], "relaxed_in": "r²SCAN+rVV10", "starting_structure": "a measured one from the Crystallography Open Database"}, "values": {"electronic_permittivity": null, "refractive_index": null, "principal_refractive_indices": null, "birefringence": null, "reflectance_below_the_gap": null, "electronic_polarisability_Å3_per_formula_unit": null, "electronic_permittivity_tensor": null, "born_charges_e": null}, "measured": ["The measured refractive index is 2.4, for light polarised along b, for 671 nm light (quoted by the Handbook of Mineralogy). In this crystal's measurements the axes have been renamed where needed, so that a, b and c should be those of about 4.26, 9.58 and 12.19 Å. The papers and the calculated cell may name them otherwise.", "An index that is measured with visible or near-infrared light lies above its long-wavelength limit, and the more so the nearer the light is to the gap."], "ground_state": {"method": "r²SCAN+rVV10", "program": "dft", "energy_above_hull_meV_per_atom": 0, "magnetic_order": "none"}, "notes_on_the_results": {"notes": ["The numbers that follow are only as calculated, and are too unsure to count as results. The response to a field didn't converge with the k-points of our usual mesh, and a run on a finer one gave no result.", "Electronic permittivity ε∞, with the ions held: 4.78 along b, and from 6.04 to 7.69 in the plane of a and c, with a mean of 6.17. Well below the gap and above the vibrations, the mean gives a refractive index of 2.484, and the birefringence is 0.586. Light that passes straight through the layers has indices of 2.458 and 2.773, which differ by 0.315.", "Born charges in e, as means over directions: As1 +2.14 (principal values +0.89, +2.41 and +3.11), As2 +2.14 (principal values +0.98, +2.39 and +3.06), S1 −1.45 (principal values −2.59, −1.20 and −0.56), S2 −1.50 (principal values −2.47, −1.09 and −0.93), S3 −1.33 (principal values −2.42, −1.09 and −0.48)."]}, "run_times": {"this_property": ["HSE06 single point (20 atoms, 8 k-points): 61 s on 16 vCPUs (Intel Xeon).", "HSE06 DFPT permittivity and Born charges with their ground state (20 atoms, 8 k-points): 9.8 min on 16 vCPUs (AMD EPYC).", "r²SCAN DFPT permittivity and Born charges with their ground state, 2 runs (20 atoms): 73 s (8 k-points) and 12 min (45 k-points, 720-point k-mesh for the field's response in a reduced basis) on 16 vCPUs (Intel Xeon).", "HSE06 DFPT permittivity and Born charges with their ground state, unfinished (20 atoms, 48 k-points): 7.9 h on 16 vCPUs (AMD EPYC).", "Together these used 132 vCPU-hours."]}}